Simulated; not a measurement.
{"formula": "LiVO2(TeO3)", "space_group": "P2_12_12_1", "property": "point defect", "of": {"defect": "Li on Te's site"}, "method": {"name": "HSE06 supercell at one k-point, with the atoms held where r²SCAN left them after a search in PBEsol, and corrected for its size", "program": "VASP 6.6.1, with our DFT code for the band gap and the permittivities, and pydefect 0.10.1 for the correction"}, "notes": ["Charges from +1 to −3 were calculated, in a supercell of 64 atoms whose images lie 9.8 Å apart. There, at one mean-value k-point, away from Γ, VASP relaxed 17 defect structures with PBEsol, and then, with r²SCAN, the best at each charge that the defect held. A relaxation stops, often at its first step in the second functional, once it is predicted to gain under 4 meV more in the first or 8 meV in the second, and that gain is counted. One that runs out of steps may have up to 50 meV left. The size correction (after Kumagai and Oba) uses a static permittivity of 11 to 21 by axis.", "VASP then ran HSE06 on six of the defect's structures and on the perfect cell, with the atoms held. Those are the states that were stable in r²SCAN or might become so, and the hybrid hasn't tested any other charge. The valence-band top is the perfect cell's highest level, moved by r²SCAN's step from its k-point to the true top, and the gap of 4.0 eV is HSE06's by our DFT code. These values leave out spin–orbit coupling, which hardly changes the ground state's gap.", "This Li has no valence electron left to give once the defect's charge is −3, so at −1 and +1 the further holes are on the host's atoms. Only the nearest neighbours are listed, so longer bonds may be left out.", "In such a compound of V, HSE06's gap may be too wide as well as too narrow, and the levels' depths err with it.", "The remaining notes are on the crystal's structure and ground state.", "In a chromate or an alkali metal's vanadate, the gap in r²SCAN can be too wide, as four were by 15 to 23% in our tests."], "caution": "Some of these results are doubtful; see the notes after them.", "structure": {"cell": {"a": 5.132, "b": 8.331, "c": 9.577}, "sites": [["Li", "4a", 0.037, 0.1195, 0.0262], ["V", "4a", 0.0419, 0.4767, 0.1482], ["Te", "4a", 0.037, 0.1845, 0.6466], ["O", "4a", 0.1589, 0.508, 0.3094], ["O", "4a", 0.1647, 0.0238, 0.5312], ["O", "4a", 0.1843, 0.6758, 0.0811], ["O", "4a", 0.2156, 0.1006, 0.8077], ["O", "4a", 0.2124, 0.3244, 0.0897]], "relaxed_in": "r²SCAN", "starting_structure": "a calculated one from the Materials Project"}, "values": {"host_band_gap_eV": 4.02, "stable_charges": [1, -1, -3], "transition_levels": [{"charges": "+1/-1", "above_valence_band_eV": 1.68, "below_conduction_band_eV": 2.34}, {"charges": "-1/-3", "above_valence_band_eV": 2.1, "below_conduction_band_eV": 1.92}]}, "ground_state": {"method": "r²SCAN", "program": "our DFT code", "energy_above_hull_meV_per_atom": 0, "magnetic_order": "none"}, "notes_on_the_results": {"notes": ["As the Fermi level rises through the gap, the defect's charge goes from +1 to −1, then −3. (+1/−1) lies 1.68 eV above the valence-band top and 2.34 eV below the conduction-band bottom. It takes more than one electron at once (negative U), and there the charge 0 lies 0.38 eV higher. (−1/−3) lies 2.10 eV above the valence-band top and 1.92 eV below the conduction-band bottom. It takes more than one electron at once (negative U), and there the charge −2 lies 0.44 eV higher.", "Counting from the valence-band top, the study from r²SCAN's energies, in the same gap, has (+1/−1) at 1.66 eV; (−1/−3) at 1.88 eV.", "At a charge of −3, it has 3 O at 1.86 to 1.91 Å, where Te had 3 O at 1.86 to 1.95 Å, and lies 0.4 Å off the site. At a charge of −1, it has 3 O at 1.86 to 1.96 Å, where Te had 3 O at 1.86 to 1.95 Å, and lies 0.3 Å off the site, and one O atom has moved 1.2 Å off its site, and two O have formed a bond of 1.47 Å. At a charge of +1, it has 2 O at 1.93 to 1.98 Å, where Te had 3 O at 1.86 to 1.95 Å (of which 1 O is now 3.64 Å away), and lies 0.3 Å off the site, and one O atom has moved 2.6 Å away from the defect's site, and two O have formed a bond of 1.47 Å.", "At a charge of 0, HSE06 leaves a force of 1.8 eV/Å, net of any in the perfect cell, on an atom of a localised state that misses being stable by 0.38 eV, so that state might gain up to some tenths of an eV by relaxing.", "The remaining notes are on the crystal's structure and ground state.", "Learned potentials relaxed some other structures of this formula and put them higher, and DFT didn't calculate them, so one may still be lower."], "on_the_method": {"known_error": "This sort of defect wasn't checked systematically, but donors' levels deeper than 0.1 eV were 0.3 eV from measured ones on average, and anion vacancies' 0.5 eV."}}, "run_times": {"this_property": ["Our DFT code, r²SCAN single point (32 atoms, 24 k-points): 14 s on 4 vCPUs (Intel Xeon).", "Our DFT code, HSE06 single point (32 atoms, 45 k-points): 3.2 min on 16 vCPUs (Intel Xeon).", "Our DFT code, r²SCAN single point with band energies (32 atoms, 54 k-points, bands at 4 k-points): 7 s on 16 vCPUs (AMD EPYC).", "Our DFT code, r²SCAN DFPT Γ-point phonons, permittivity and Born charges with their ground state (32 atoms, 24 k-points, further k-points of its own for the field's response): 2.3 min on 16 vCPUs (Intel Xeon).", "pydefect, finite-size charge corrections, 33 runs: 2 to 5 s each on 4 vCPUs, summing to 93 s.", "Its runs, timed or not, include those on the perfect crystal, and the semilocal search for the defect's structures."]}}